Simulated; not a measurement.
{"formula": "K2Se", "space_group": "Fm-3m", "property": "shifts of the vibrations at Γ with pressure", "method": {"name": "harmonic modes at Γ, from force constants by displacements in r²SCAN+rVV10, in cells with 2% less and more volume, with the shape and atoms relaxed", "program": "The DFT code, with our own scripts for the modes and their slopes", "known_error": "In our tests on 14 insulators without moments, half of 62 measured slopes, all under 10 cm⁻¹ per GPa, were met within 0.4, and nine in ten within 1.1."}, "notes": ["A Grüneisen parameter is −d ln ν/d ln V, and a slope is that times the frequency over the bulk modulus, both at zero pressure and 0 K.", "In our tests, two codes' Grüneisen parameters differed by up to 0.15 for lines above 170 cm⁻¹, and mostly by up to 0.4 for those from 90 to 150, and none under 90 was compared. For a line near 90 cm⁻¹ that pressure softens fast, they were −5.9 and −4.4.", "Polar modes are taken at their transverse frequencies.", "The remaining notes are on the crystal's structure and ground state.", "The gap in r²SCAN+rVV10 is typically 20 to 30% too narrow, by our tests."], "structure": {"cell": {"a": 7.628}, "sites": [["K", "8c", 0.25, 0.25, 0.25], ["Se", "4a", 0, 0, 0]], "relaxed_in": "r²SCAN+rVV10", "starting_structure": "a measured one from the Crystallography Open Database"}, "values": {"highest_mode_slope_cm-1_per_GPa": 13.2, "highest_mode_gruneisen_parameter": 1.9, "least_gruneisen_parameter_of_modes_from_50_cm-1": 1.3, "modes": [{"frequency_cm-1": 124, "symmetry": "T2g", "allowed_in": "Raman", "gruneisen_parameter": 1.3, "slope_cm-1_per_GPa": 8.7, "kinetic_energy_and_motion": "K 100%"}, {"frequency_cm-1": 130, "symmetry": "T1u", "allowed_in": "infrared", "gruneisen_parameter": 1.9, "slope_cm-1_per_GPa": 13.2, "kinetic_energy_and_motion": "K 50%, Se 50%; stretches K–Se"}], "bulk_modulus_GPa": 19}, "ground_state": {"method": "r²SCAN+rVV10", "program": "dft", "energy_above_hull_meV_per_atom": 0, "magnetic_order": "none"}, "notes_on_the_results": {"notes": ["A separate calculation of its harmonic spectrum, by frozen waves, found no imaginary mode at its own wavevectors."]}, "run_times": {"this_property": ["r²SCAN+rVV10 relaxation in a fixed cell, 3 runs (3 atoms, 7×7×7 k-mesh, 1 step): 6 s each on 4 vCPUs (AMD EPYC), summing to 18 s.", "r²SCAN+rVV10 finite-difference Γ-point phonons with their ground state, 3 runs (3 atoms, 5×5×5 k-mesh): 25 to 27 s each on 4 vCPUs (Intel Xeon), summing to 78 s.", "Together these used 6.4 vCPU-minutes."]}}